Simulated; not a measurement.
{"material": "amorphous Al₀.₇Si₀.₃O₁N₀.₄₃ on GaN", "family": "amorphous insulators on GaN and silicon carbide", "design": {"channel": "GaN", "host": "Al", "guest": "Si", "share": 0.3, "nitrogen": 0.3}, "what": "band alignment of amorphous Al₀.₇Si₀.₃O₁N₀.₄₃ on GaN(0001)", "method": "The line-up is the mean of 10 stacks in r²SCAN, and the insulator's edges are the median of 6 vibrating cells in dielectric-dependent PBE0. All were quenched with the learned potential PET-MAD. The channel's edges are HSE06's, with spin–orbit coupling. The code is our DFT code, but for the channel's lattice and spin–orbit shift and the permittivity, which are VASP's. The interfaces are abrupt, with no interlayer. A stack has a gap if r²SCAN gives it over 0.3 eV at its one k-point. The others are averaged in, and the barriers are unsound if they are the majority. The optical permittivity is from r²SCAN in VASP.", "check_against_measurements": {"summary": "Barriers for holes were compared with 18 photoemission values from three groups, mostly of simple oxides on GaN. A change of insulator within one group's values was 0.63 eV off, against 1.03 eV for predicting no change, but among the metal oxides alone it was hardly better than predicting no change. Barriers for electrons failed the same check (1.6 eV off, no better than no change), and oxynitrides, the interface's own dipole and the other properties are unchecked.", "properties": {"barrier for holes": {"bar": "missed, with an error in a change of 0.63 eV, where 0.5 was allowed and predicting no change gives 1.03", "least_change_taken_as_resolved": "0.65 eV"}}, "failed": {"barrier for electrons": "an error in a change of 1.63 eV, against a bar of 0.50 and 1.60 for predicting no change"}}, "known_limit": "Against 12 measured cases on GaN and SiC, ten of this method's conduction edges were within about 0.8 eV, as often high as low. MgO's was about 3 eV too low, and that of an oxide of Al and Ti 1.5 eV too high. So a change in the barrier for electrons between insulators was no better than predicting none.", "caveats": ["By our own rule, a cell is partly crystallised if its cations' strongest Bragg peak is over half a perfect crystal's. Glassy ones have 0.15 to 0.4 of it, and some lie between.", "The hybrid's gaps of these glasses can miss those of real films by about 2 eV either way. Silica's is 9.9 eV against a measured 8.9 (Afanas'ev and Stesmans, 2000), and MgO's barriers on GaN are 2.3 eV for holes and 0.1 for electrons, against a measured 1.2 and 2.8 (Supardan and colleagues, 2019)."], "against_photoemission": "This very pair wasn't compared. In the check's Al₂O₃ on GaN, the insulator's conduction edge over the channel's valence edge is 0.13 eV above the median of 3 series of measurements (whose values span 0.8 eV), and the barrier for holes is within 0.1 eV of the median of 2 series of measurements (whose values span 0.8 eV). Nitrogen moves the valence edge, and this design may miss by another amount.", "percent_of_stacks_with_a_gap": 90.0, "channel_gap_ev": 3.154, "values": {"electron_barrier_ev": 2.778, "hole_barrier_ev": 0.187, "insulator_gap_ev": 6.119}, "standard_errors_of_sampling": {"electron_barrier_ev": 0.182, "hole_barrier_ev": 0.19, "insulator_gap_ev": 0.12}, "partly_crystallised_but_counted_with_the_rest": {"stacks": "0 of 10", "cells_of_the_glass": "0 of 6"}, "definitions": "The barrier for holes is the channel's valence edge less the insulator's, and that for electrons is the insulator's conduction edge less the channel's. By our own rule, the glass's valence edge passes over one filled level for every 20 anions, which in oxides usually puts it 0.2 to 0.7 eV under the highest, and with nitrogen can put it further. Its conduction edge passes over up to as many empty levels that are spread over fewer than ten atoms.", "run_times": ["r²SCAN and HSE06 on the channel's crystal in our DFT code (4 atoms): 11 s on 16 vCPUs (Intel Xeon).", "melt, quench and vibrations of the glass with PET-MAD, 6 runs (129 atoms): 1,195 to 3,846 s each on 4 vCPUs (AMD EPYC, Intel Xeon).", "r²SCAN relaxation of the glass in our DFT code, 6 runs (129 atoms): 140 to 285 s each on 16 vCPUs (AMD EPYC, Intel Xeon).", "levels of the glass in our DFT code, once with HSE06 and twice with dielectric-dependent PBE0, 6 runs (129 atoms): 256 to 453 s each on 16 vCPUs (AMD EPYC, Intel Xeon).", "melt and quench of the insulator on the channel with PET-MAD, 10 runs (305 atoms): 853 to 3,348 s each on 16 vCPUs (AMD EPYC, Intel Xeon).", "r²SCAN relaxation of the stack in our DFT code, 10 runs (395 atoms): 332 to 582 s each on 16 vCPUs (AMD EPYC, Intel Xeon)."]}